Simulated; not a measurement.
{"formula": "Ba2IrN", "space_group": "P4/mmm", "property": "optical response and colour of a metal", "method": {"name": "r²SCAN+rVV10", "program": "dft", "known_error": "In our tests on 21 metals, its reflectance near 633 nm missed the measured one by 4 percentage points in the median, but by 19 to 28 in copper, TiN and AuAl₂, and in an earlier test by 38 in VN."}, "notes": ["The spectrum is that of independent particles, without local fields or spin–orbit coupling. The free electrons' damping isn't calculated, but taken as 0.1 eV. The transitions between bands are smeared by 0.1 eV, and their lifetimes, which would smooth peaks and dips, are left out.", "A reflectance is a flat surface's at normal incidence, and the colour is that of its mirror reflection in daylight. They and ε are means over polarisations. The film is free-standing and has that mean ε, and the sunlight is AM1.5G. The sphere is far smaller than the wavelength, and a value for a range is a mean over photon energy.", "The lowest plasmon is taken as the first energy at which ε₁ rises through zero with an ε₂ under 2, or under 5 if that zero is sharp. The strongest peak of energy loss can lie far higher."], "structure": {"cell": {"a": 5.685, "c": 3.769}, "sites": [["Ba", "2e", 0, 0.5, 0.5], ["Ir", "1a", 0, 0, 0], ["N", "1b", 0, 0, 0.5]], "relaxed_in": "r²SCAN+rVV10", "starting_structure": "a calculated one from the Alexandria database"}, "values": {"unscreened_plasma_energy_of_free_electrons_eV": 3.71, "least_unscreened_plasma_energy_over_polarisations_eV": 2.49, "polarisation_of_plasmon_and_onset": "along c", "lowest_plasmon_eV": 6.22, "interband_onset_eV": null, "reflectance_percent": {"450 nm": 41, "550 nm": 46, "633 nm": 39, "650 nm": 39}, "permittivity_at_633_nm": {"ε1": 2.1, "ε2": 13}, "interband_ε2": {"0.5 eV": 12, "0.75 eV": 22, "1 eV": 7.7, "1.25 eV": 5.8, "1.5 eV": 6.3, "2 eV": 13, "3 eV": 5.3, "5 eV": 3.0}, "colour_CIELAB": {"L*": 73, "a*": -6, "b*": 3, "C*": 7}, "sunlight_absorbed_by_an_opaque_piece_percent": 56, "daylight_through_a_10_nm_film_percent": 39, "width_of_hyperbolic_range_eV": 0.0, "absorption_of_a_small_sphere_in_water_um2_per_um3": {"400 to 700 nm": 25, "700 to 1350 nm": 9.7}, "mean_interband_ε2_from_800_to_2500_nm": 11}, "ground_state": {"method": "r²SCAN+rVV10", "program": "dft", "energy_above_hull_meV_per_atom": 0, "magnetic_order": "none"}, "notes_on_the_results": {"notes": ["The free electrons' plasma energy is 3.71 eV (2.5 across c and 5.4 along c). The plasmon is given for light polarised along c, where the crystal conducts best. That polarisation's ε₁ first rises through zero at 1.53 eV, but with an ε₂ of 5.7 that is too damped to count as a plasmon. The lowest zero that is sharp, or has little loss, is the plasmon at 6.22 eV. By axis, the lowest plasmons are: none under 8 eV (a zero at 0.97 eV is too damped) across c and 6.22 eV (a zero at 1.53 eV is too damped) along c.", "Up to 8 eV, the mean ε₂ of the transitions between bands has local peaks of 22 at 0.7 eV, 13 at 2.0 eV and 2.9 at 7.2 eV. For light polarised along c, the ε₂ of the transitions between bands is already over 1 at 0.3 eV, the lowest energy that is looked at, so no onset is given. A clear window, in which it stays under 1 just above the plasmon, is looked for only where the plasmon lies under 5 eV.", "At 633 nm, by axis, ε is 3.4 + 6.9i across c and −0.49 + 26i along c. Depending on the polarisation, it reflects 30% across c and 58% along c, a contrast of 28 points.", "Between 0.5 and 5 eV, a small sphere of it in water absorbs with its most prominent peak at 3.20 eV, where its cross-section for each volume is 59 μm² per μm³ and ε is −2.8 + 3.0i for the polarisation that absorbs most. The sphere's plasmon needs ε₁ near −3.5 and a small ε₂.", "From 1.96 eV to 3.64 eV, ε₁ is negative for one polarisation and positive for another, and that is the widest of several such stretches. But to count as hyperbolic it has to be larger in size than ε₂ in both, and no such range is 0.05 eV wide. Within that stretch it comes nearest at 2.12 eV, where ε is 4.4 + 8.3i across c and −11 + 19i along c."]}, "run_times": {"this_property": ["r²SCAN+rVV10 single point with independent-particle optics (4 atoms, 504 k-points, 252-point k-mesh for the optics, 71 bands, k·p interpolation between the k-points): 31 s on 4 vCPUs (AMD EPYC)."]}}